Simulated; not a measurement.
{"formula": "Ba8Sr2Ga", "space_group": "C2/m", "property": "magnetic moments under pressure", "method": {"name": "r²SCAN, from cells of slightly less and more volume with the shape and atoms relaxed, at 0 K", "program": "dft", "known_error": "In our tests of r²SCAN on three strongly magnetic metals, the net moment's fall with pressure was within 12% of the measured one in two of them, but three times too small in YFe₂, and in 29 crystals whose d ln m/d ln V was 1 or more, another meta-GGA found no magnetic order in half, and typically differed by a factor of two in the rest."}, "caution": "Some of these results are doubtful; see the notes after them.", "values": {"log_moment_slope_with_log_volume": 0.25, "hydrostatic_bulk_modulus_GPa": 9.5}, "structure": {"cell": {"a": 23.022, "b": 6.43, "c": 8.635, "beta": 94.74}, "sites": [["Ba", "4i", 0.0877, 0, 0.3561], ["Ba", "4i", 0.1293, 0, 0.858], ["Ba", "4i", 0.3138, 0, 0.8704], ["Ba", "4i", 0.4814, 0, 0.2156], ["Sr", "4i", 0.2878, 0, 0.375], ["Ga", "2a", 0, 0, 0]], "relaxed_in": "r²SCAN", "starting_structure": "a calculated one from the Alexandria database"}, "ground_state": {"method": "r²SCAN", "program": "dft", "energy_above_hull_meV_per_atom": 55, "magnetic_order": "antiferromagnetic"}, "notes_on_the_results": {"notes": ["With 2% less and more volume (steps of 0.02 in ln V), and the shape and atoms relaxed, in the same magnetic order, the pressure changes by +0.19 and −0.18 GPa, which is a bulk modulus of 9.5 GPa. Each 1% of volume changes a by 0.33%, b by 0.34% and c by 0.32%, and the angles too.", "The integral of the spin density's size, which is 0.53 μB per atom, changes by −0.56% when squeezed and by +0.43% when stretched, so d ln m/d ln V is 0.25.", "Its elastic constants didn't settle whether the structure is mechanically stable, and these results are for it with its symmetry kept.", "The remaining notes are on the crystal's structure and ground state.", "DFT often gives a metal weak moments that the real one lacks, so this one's may not be real.", "In its magnetic order, a distortion strains the crystal by up to 0.3% and shifts atoms by up to 0.07 Å, which is averaged out in the structure that is given."]}, "run_times": {"this_property": ["r²SCAN relaxation in a fixed cell, 11 runs (22 atoms, 96 k-points, spin-polarised): from 7.0 min (1 step) to 21 min (3 steps) on 16 vCPUs (Intel Xeon), summing to 2.8 h."]}}